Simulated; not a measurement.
{"formula": "CoNi2", "space_group": "Pm", "property": "Bader charges", "method": {"name": "r²SCAN, with Bader's analysis of the density", "program": "our DFT code", "known_error": "In our tests on over 100 crystals, our DFT code's and VASP's mean charges of an element differed by 0.01 e in the median, and by about 0.3 e at most, in perchlorates, where our DFT code's match a calculation with all the electrons."}, "notes": ["A Bader charge is not an oxidation state: in a salt it's usually smaller, and in an alloy it also counts how the atoms share the space.", "Our own script averages the atoms' charges, and gives any maximum of the density on a bond between two like atoms of a non-metal or metalloid to those atoms.", "Electrons between the atoms, as in an electride, count as an atom's unless the density has a maximum there.", "The remaining notes are on the crystal's structure and ground state.", "r²SCAN puts the magnetic metals Cr, Fe and Co too low in energy beside many of their compounds, so one that has been made can seem unstable, most of all where that element is among its competing phases.", "r²SCAN can give a metal moments that are too large, or that the real one lacks, and can choose the wrong order."], "values": {"mean_charges_e": {"Co": 0.14, "Ni": -0.07}, "mean_basin_volumes_Å3": {"Co": 10.4, "Ni": 10.7}}, "structure": {"cell": {"a": 4.289, "b": 2.456, "c": 6.205, "beta": 103.66}, "sites": [["Co", "1a", 0, 0, 0], ["Co", "1b", 0.2784, 0.5, 0.3272], ["Ni", "1a", 0.2221, 0, 0.6625], ["Ni", "1a", 0.7785, 0, 0.3302], ["Ni", "1b", 0.4992, 0.5, 0.997], ["Ni", "1b", 0.7227, 0.5, 0.6646]], "relaxed_in": "r²SCAN", "starting_structure": "a calculated one from the Alexandria database"}, "ground_state": {"method": "r²SCAN", "program": "our DFT code", "energy_above_hull_meV_per_atom": 37, "magnetic_order": "ferromagnetic"}, "notes_on_the_results": {"notes": ["The remaining notes are on the crystal's structure and ground state.", "Another structure of this formula, one from Alexandria in space group Immm, lies 31 meV per atom below the crystal."]}, "run_times": {"this_property": ["Our DFT code, r²SCAN single point with Bader charges (6 atoms, 1,320 k-points, spin-polarised): 57 s on 16 vCPUs (AMD EPYC)."]}}